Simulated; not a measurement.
{"formula": "Ba2Mn(BO3)2", "space_group": "R-3m", "property": "lattice thermal conductivity", "of": {"temperature_K": 300}, "method": {"name": "the phonons' Boltzmann equation with three-phonon, four-phonon and isotope scattering but none by spins, and wave-like tunnelling between branches, on forces from r²SCAN+U", "program": "The DFT code, phono3py 4.13 and FourPhonon 1.3, with our own scripts for the force constants", "known_error": "In our test of r²SCAN near 300 K on 7 crystals with such strongly damped phonons, it was typically a factor of 1.4 from the measured value, and mostly too low. None of those was a metal or a magnet, or held hydrogen."}, "notes": ["The crystal is taken as perfectly ordered, and any mixing of its elements on one kind of site, as in a solid solution, would usually lower the conductivity, and greatly if their masses differ widely.", "The conductivity is a mean over directions, for the perfect lattice as it is at 0 K, whether or not that survives to this temperature.", "The force constants were fitted to the forces in 46 randomly displaced supercells, with Born charges found by perturbation theory with PBEsol+U, on the crystal as relaxed in that, with a U of 3.9 eV on Mn.", "The strongest bonds set the cubic forces' share, which says little of a loosely held atom.", "The carriers' medians are weighted by the heat that each mode carries, and that of the free path needn't be the product of the other two. These medians follow whichever modes still carry the heat, so more scattering can raise them.", "Branches are counted from the lowest at each wavevector.", "The phonons' mesh has 729 wavevectors, and a listed mode's share of the heat is that of all its equivalent wavevectors together. The modes nearest Γ also stand for the longer waves that the mesh misses, so their shares, and those of the lowest frequencies, depend on the mesh. The four-phonon rates are sampled at random, so the lifetime and share of a mode that is scattered mostly that way can be far off.", "Tunnelling between branches is in the conductivity, and is left out of the shares of the heat and of the medians.", "The heat capacity and the diffusivity too are the vibrations' alone.", "Wavevectors q are in the reciprocal axes of the conventional cell.", "The remaining notes are on the crystal's structure and ground state.", "In our tests on oxides of divalent Mn or Ni, the gap in r²SCAN with a U was mostly too narrow, by up to 1.8 eV.", "r²SCAN+U can choose the wrong magnetic order, or give one to a crystal that really has none."], "caution": "Some of these results are doubtful; see the notes after them.", "structure": {"cell": {"a": 5.419, "c": 16.797}, "sites": [["Ba", "6c", 0, 0, 0.2235], ["Mn", "3a", 0, 0, 0], ["B", "6c", 0, 0, 0.4133], ["O", "18h", 0.1476, 0.8524, 0.5871]], "relaxed_in": "r²SCAN+U (U = 1.7 eV on Mn)", "starting_structure": "a calculated one from the Open Quantum Materials Database"}, "values": {"conductivity_W_per_m_K": 1.4, "conductivity_by_axis_W_per_m_K": {"a": 1.7, "b": 1.7, "c": 1.0}, "isotopically_pure_conductivity_W_per_m_K": 1.5, "conductivity_in_100_nm_grains_W_per_m_K": 1.4, "conductivity_by_axis_within_one_100_nm_grain_W_per_m_K": {"a": 1.6, "b": 1.6, "c": 0.95}, "frequency_below_which_heat_is_carried_in_100_nm_grains_cm-1": {"50%": 94, "90%": 254}, "percent_of_heat_by_the_lowest_three_branches_in_100_nm_grains": 41, "lattice_thermal_diffusivity_mm2_per_s": 0.64, "isochoric_heat_capacity_MJ_per_m3_K": 2.26, "heat_carriers": {"median_free_path_nm": 2.2, "median_speed_km_per_s": 2.1, "median_lifetime_ps": 0.85, "percent_of_heat_capacity_that_carries_half_the_heat": 6.2}, "frequency_below_which_heat_is_carried_cm-1": {"50%": 93, "90%": 252}, "percent_of_heat_by_frequency_cm-1": {"0 to 50": 24, "50 to 100": 30, "100 to 150": 15, "150 to 200": 13, "200 to 250": 8, "250 to 300": 4, "300 to 350": 1, "over 350": 5}, "percent_of_heat_by_branch": {"1": 17, "2": 14, "3": 12, "4": 4, "5": 10, "6": 10, "7 to 33": 33}, "modes_that_carry_the_most_heat": [{"branch": 3, "at": "q = (0, 0, 1/3)", "equivalent_wavevectors": 2, "frequency_cm-1": 29, "speed_km_per_s": 4.2, "lifetime_ps": 14, "percent_of_heat": 3.4}, {"branch": 1, "at": "q = (1/9, 0, 1/3)", "equivalent_wavevectors": 6, "frequency_cm-1": 4, "speed_km_per_s": 5.5, "lifetime_ps": 0.84, "percent_of_heat": 2.2}, {"branch": 3, "at": "q = (1/9, 0, 1/3)", "equivalent_wavevectors": 6, "frequency_cm-1": 55, "speed_km_per_s": 5.4, "lifetime_ps": 1.4, "percent_of_heat": 1.6}, {"branch": 1, "at": "q = (0, 2/9, 1/3)", "equivalent_wavevectors": 6, "frequency_cm-1": 39, "speed_km_per_s": 2.6, "lifetime_ps": 5.3, "percent_of_heat": 1.1}, {"branch": 2, "at": "q = (1/9, 1/9, 1/3)", "equivalent_wavevectors": 12, "frequency_cm-1": 40, "speed_km_per_s": 4.3, "lifetime_ps": 0.59, "percent_of_heat": 0.9}, {"branch": 2, "at": "q = (1/9, 1/9, 2/3)", "equivalent_wavevectors": 12, "frequency_cm-1": 47, "speed_km_per_s": 2.8, "lifetime_ps": 2.0, "percent_of_heat": 0.9}, {"branch": 1, "at": "q = (0, 1/9, 2/3)", "equivalent_wavevectors": 6, "frequency_cm-1": 39, "speed_km_per_s": 2.8, "lifetime_ps": 4.1, "percent_of_heat": 0.9}, {"branch": 6, "at": "q = (1/9, 1/9, 1/3)", "equivalent_wavevectors": 12, "frequency_cm-1": 94, "speed_km_per_s": 3.9, "lifetime_ps": 0.76, "percent_of_heat": 0.8}], "heat_capacity_weighted_anharmonic_linewidth_percent_of_frequency": 6.4, "cubic_forces_at_classical_thermal_displacements_percent_of_harmonic": 14, "four_phonon_percent_of_heat_carrying_phonons_scattering": 20, "tunnelling_percent_of_conductivity": 29}, "ground_state": {"method": "r²SCAN+U", "program": "dft", "energy_above_hull_meV_per_atom": 0, "magnetic_order": "antiferromagnetic"}, "notes_on_the_results": {"notes": ["The forces are those of the antiferromagnetic state that was calculated, at 0 K. Its spins then have less symmetry than the crystal, so the fit averages the force constants over their domains, and misses the harmonic forces by 0.7%. Heat that the spins carry is left out, and so is their scattering of phonons. That scattering would lower the lattice's part, above all where the spins are disordered. In our test at 300 K, MnF₂, MnO and MnTe, and NiO and Fe₂O₃ with a U, came out at 0.7 to 1.4 times their measured conductivities, but Cr₂O₃ at 3.4 times.", "The conductivity would be 31% higher without four-phonon scattering, and 9% lower in the relaxation-time approximation.", "Our own correction for the longest sound waves, which phono3py's mesh samples poorly, gives 4% of the conductivity.", "The grains' walls are taken to scatter every phonon. The conductivity in grains includes 0.42 W/(m K) of tunnelling, which was calculated again with the walls' scattering added to the modes' widths. The values by axis within one grain include tunnelling.", "Tunnelling isn't calculated again for the mean values without four-phonon scattering and with one isotope of each element, but is held at 0.42 W/(m K).", "By the fitted force constants, the lowest optical mode at Γ is 47 cm⁻¹, with 55% of its kinetic energy on O and 40% on Ba; and the lowest mode of the waves that double the cell, at q = (0, 0, 3/2), is 42 cm⁻¹, moving the atoms mostly perpendicular to c, with 69% of its kinetic energy on Ba and 27% on O. A mode can be low because its atoms are heavy, so these shares needn't show which atom is held most loosely.", "At 300 K its phonons are strongly damped. Heat then also shifts their frequencies, which is left out, and can change the value by a third or more.", "A separate calculation of its harmonic spectrum, by frozen waves, found no imaginary mode at its own wavevectors."]}, "run_times": {"this_property": ["Drawing of randomly displaced supercells: 2 s on 4 vCPUs (AMD EPYC).", "r²SCAN+U single point, 52 runs (spin-polarised): from 13 s (66 atoms, 4 k-points) to 57 s (110 atoms, 6 k-points) on 16 vCPUs, summing to 25 min.", "PBEsol+U single point (22 atoms, 36 k-points, spin-polarised): 8 s on 4 vCPUs (AMD EPYC).", "PBEsol+U single point (22 atoms, 150 k-points, spin-polarised): 17 s on 16 vCPUs (Intel Xeon).", "PBEsol+U relaxation (22 atoms, 36 k-points, spin-polarised, 6 steps): 21 s on 16 vCPUs (AMD EPYC).", "PBEsol+U single point with band energies, 2 runs (22 atoms, 150 k-points, spin-polarised): 20 s (bands at 10 k-points) and 38 s (bands at 96 k-points) on 16 vCPUs.", "PBEsol+U DFPT permittivity and Born charges with their ground state (22 atoms, 36 k-points, further k-points of its own for the field's response, spin-polarised): 55 s on 16 vCPUs (Intel Xeon).", "phono3py and FourPhonon, phonon Boltzmann transport with three-phonon scattering and randomly sampled four-phonon processes, after a fit of force constants to given forces (11 atoms, 729 three-phonon q-points): 4.5 min on 16 vCPUs (Intel Xeon).", "Together these used 8.7 vCPU-hours."]}}